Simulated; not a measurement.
{"formula": "SbTeI", "space_group": "C2/m", "property": "effective masses", "method": {"name": "r²SCAN+rVV10 without spin–orbit coupling or phonons, as the bare bands' conductivity masses, averaged over each edge's carriers at 300 K", "program": "The DFT code and BoltzTraP2 26.3.1", "known_error": "In our tests against HSE06 with spin–orbit coupling, r²SCAN's mean masses were 8% off for the electrons of 12 semiconductors and 13% off for the holes of nine, which were mostly too light."}, "notes": ["A carrier's mass is the harmonic mean over directions.", "The distance to the next band is the least at one k-point, among the states within 0.1 eV of the edge.", "Spin–orbit coupling on its heavy atoms can change the masses markedly.", "Coordinates of k are in the reciprocal axes of the conventional cell.", "The remaining notes are on the crystal's structure and ground state.", "With spin–orbit coupling a gap in r²SCAN+rVV10 is usually too narrow, so it needn't be nearer the real one than the gap without."], "caution": "The crystal's structure or ground state is in some doubt; see the notes after the results.", "structure": {"cell": {"a": 13.865, "b": 4.251, "c": 9.355, "beta": 129.02}, "sites": [["Sb", "4i", 0.1322, 0, 0.2554], ["Te", "4i", 0.1761, 0, 0.5955], ["I", "4i", 0.4193, 0, 0.1359]], "relaxed_in": "r²SCAN+rVV10", "starting_structure": "a measured one from the Crystallography Open Database"}, "values": {"electron_mass_mₑ": 0.29, "electron_masses_by_direction_mₑ": {"along b": 0.19, "at 4° from the normal to the ab plane": 0.23, "at 4° from a": 1.2}, "electron_density_of_states_mass_mₑ": 0.53, "effective_density_of_conduction_states_at_300_K_per_cm3": 9.7e+18, "conduction_bottom_at": "near k = (0.27, 0, 0.38)", "distance_to_the_next_conduction_band_eV": 0.77, "hole_mass_mₑ": 0.81, "hole_masses_by_direction_mₑ": {"at 12° from the normal to the bc plane": 0.66, "along b": 0.75, "at 12° from c": 1.2}, "hole_density_of_states_mass_mₑ": 1.2, "effective_density_of_valence_states_at_300_K_per_cm3": 3.3e+19, "valence_top_at": "near k = (0, 0.15, 0)", "distance_to_the_next_valence_band_eV": 0.21}, "ground_state": {"method": "r²SCAN+rVV10", "program": "dft", "energy_above_hull_meV_per_atom": 0, "magnetic_order": "none"}, "notes_on_the_results": {"notes": ["The remaining notes are on the crystal's structure and ground state.", "At its size, the gap in r²SCAN+rVV10 is typically 20 to 40% too narrow, by our tests, and can be under half the real one."]}, "run_times": {"this_property": ["r²SCAN+rVV10 single point with band energies, 3 runs (6 atoms, 120 k-points): from 10 s (bands at 10 k-points) to 16 s (bands at 72 k-points) on 4 vCPUs (AMD EPYC), summing to 36 s.", "r²SCAN+rVV10 single point with band energies, 4 runs (6 atoms, 120 k-points): from 8 s to 12 s (both of those: bands at 320 k-points) on 16 vCPUs (AMD EPYC), summing to 40 s.", "BoltzTraP2, band interpolation and Boltzmann transport (6 atoms, 3 bands, 570 irreducible k-points): 28 s on 4 vCPUs (Intel Xeon).", "Together these used 15 vCPU-minutes."]}}